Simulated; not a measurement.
{"formula": "RbRhSeS", "space_group": "R3m", "property": "electric field gradients and quadrupole couplings", "method": {"name": "r²SCAN", "program": "dft", "known_error": "In our tests on 74 crystals, 83 quadrupole couplings of various elements lay typically 10% from the measured ones, and within 25% four times in five, though small ones can be far off."}, "notes": ["The gradients are for atoms at rest. Vzz is the tensor's principal value of largest size. A coupling is the size of eQVzz/h, for the isotope's tabulated quadrupole moment Q (Stone, IAEA, INDC(NDS)-0833, 2021).", "The remaining notes are on the crystal's structure and ground state.", "The gap in r²SCAN is typically 20 to 30% too narrow, by our tests."], "structure": {"cell": {"a": 3.791, "c": 21.77}, "sites": [["Rb", "3a", 0, 0, 0], ["Rh", "3a", 0, 0, 0.491], ["Se", "3a", 0, 0, 0.2138], ["S", "3a", 0, 0, 0.7731]], "relaxed_in": "r²SCAN", "starting_structure": "a calculated one from the Open Quantum Materials Database"}, "values": {"sites": {"Rb": {"Vzz_1e21_V_per_m2": -7.96, "asymmetry": 0.0, "Vzz_axis": "along c", "isotope": "87Rb", "quadrupole_coupling_size_MHz": 25.7, "highest_NQR_line_MHz": 12.9}, "Rh": {"Vzz_1e21_V_per_m2": 1.28, "asymmetry": 0.0}, "Se": {"Vzz_1e21_V_per_m2": -8.64, "asymmetry": 0.0}, "S": {"Vzz_1e21_V_per_m2": -5.11, "asymmetry": 0.0, "isotope": "33S", "quadrupole_coupling_size_MHz": 8.58, "highest_NQR_line_MHz": 4.29}}}, "ground_state": {"method": "r²SCAN", "program": "dft", "energy_above_hull_meV_per_atom": 7, "magnetic_order": "none"}, "run_times": {"this_property": ["r²SCAN single point with electric field gradients (4 atoms, 400 k-points): 9 s on 4 vCPUs (Intel Xeon)."]}}